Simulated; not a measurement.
{"formula": "NbCo3", "space_group": "P6_3mc", "property": "relaxed structure and ground state", "method": {"name": "r²SCAN", "program": "VASP 6.6.1", "in_general": "The crystal is relaxed with density functional theory in VASP, a plane-wave PAW code, using r²SCAN, a meta-GGA functional, with spin. DFT starts from a learned potential's guess (PET-MAD or PET-OMat) where that lies near the starting structure, and from the starting structure too where the guess goes far. A few collinear magnetic orders are tried wherever a moment survives, and the relaxation keeps the starting symmetry unless such an order lowers it. All this is at 0 K, for perfectly ordered crystals, without zero-point energy, spin–orbit coupling, a Hubbard U or long-range dispersion forces. VASP gives the energies, forces and stresses, and our own optimiser moves the atoms and the cell, with the stress corrected for the finite cutoff.", "caveats": ["In our tests r²SCAN made most magnetic metals' net moments too large, a few by over half. A weak moment can be several times too large, and even a large one may not be real.", "r²SCAN puts the magnetic metals Cr, Fe and Co too low in energy beside many of their compounds, so one that has been made can seem unstable, most of all where that element is among its competing phases. In our tests, the formation energies of CoSb, Co₂P, Zr₂Co, HfCo₂, FeGe, FeSi and Cr₃Si lay about 0.1 to 0.2 eV per atom above measured ones, but those of Pt's alloys with Cr or Fe (CrPt₃, FePt, FePt₃ and Fe₃Pt) lay about as far below.", "The real crystal is a Laves phase of the MgNi₂ type, with Co on a quarter of the Nb sites. This is an ordered model of it."]}, "notes": ["r²SCAN puts the magnetic metals Cr, Fe and Co too low in energy beside many of their compounds, so one that has been made can seem unstable, most of all where that element is among its competing phases. In our tests, the formation energies of CoSb, Co₂P, Zr₂Co, HfCo₂, FeGe, FeSi and Cr₃Si lay about 0.1 to 0.2 eV per atom above measured ones, but those of Pt's alloys with Cr or Fe (CrPt₃, FePt, FePt₃ and Fe₃Pt) lay about as far below.", "In our tests r²SCAN made most magnetic metals' net moments too large, a few by over half. A weak moment can be several times too large, and even a large one may not be real."], "values": {"volume_Å3_per_atom": 12.56, "density_g_per_cm3": 8.91, "formation_energy_eV_per_atom": -0.034, "cohesive_energy_eV_per_atom": 5.16, "band_gap_eV": 0.0, "magnetic_order": "ferromagnetic", "net_spin_moment_μB_per_formula_unit": 4.96, "largest_atomic_spin_moment_μB": 1.83}, "structure": {"cell": {"a": 4.725, "c": 15.588}, "sites": [["Nb", "2a", 0, 0, 0], ["Nb", "2a", 0, 0, 0.1911], ["Nb", "2b", "1/3", "2/3", 0.2615], ["Co", "2b", "1/3", "2/3", 0.4418], ["Co", "2b", "1/3", "2/3", 0.723], ["Co", "2b", "1/3", "2/3", 0.9732], ["Co", "6c", 0.1644, 0.8356, 0.8504], ["Co", "6c", 0.4989, 0.5011, 0.5961]], "relaxed_in": "r²SCAN", "starting_structure": "a calculated one from the Materials Project", "before_relaxation": {"space_group": "P6_3mc", "cell": {"a": 4.72, "c": 15.472}, "sites": [["Nb", "2a", 0, 0, 0], ["Nb", "2a", 0, 0, 0.19], ["Nb", "2b", "1/3", "2/3", 0.2693], ["Co", "2b", "1/3", "2/3", 0.4484], ["Co", "2b", "1/3", "2/3", 0.7239], ["Co", "2b", "1/3", "2/3", 0.9725], ["Co", "6c", 0.1648, 0.8352, 0.8505], ["Co", "6c", 0.4997, 0.5003, 0.5988]]}}, "notes_on_the_results": {"notes": ["Relaxed NbCo₃: space group P6_3mc, 24 atoms in the primitive cell, 12.56 Å³ per atom, 8.91 g/cm³", "Neighbours: Nb1 has 15 Co at 2.69 to 2.88 Å and 1 Nb at 2.98 Å. Nb2 has 12 Co (3 at 2.77, 6 at 2.79 and 3 at 2.82 Å) and 4 Nb (3 at 2.94 and 1 at 2.98 Å). Nb3 has 13 Co at 2.74 to 2.92 Å and 3 Nb at 2.94 Å. Co1 has 12 Co (9 at 2.76 and 3 at 2.77 Å) and 4 Nb (1 at 2.81 and 3 at 2.88 Å). Co2 has 6 Co (3 at 2.40 and 3 at 2.42 Å) and 6 Nb (3 at 2.77 and 3 at 2.79 Å) [icosahedron]. Co3 has 9 Co (6 at 2.36 and 3 at 2.77 Å) and 3 Nb at 2.76 Å [icosahedron]. Co4 has 8 Co (6 at 2.33 to 2.42 and 2 at 2.76 Å) and 4 Nb (1 at 2.69, 2 at 2.74 and 1 at 2.82 Å) [icosahedron]. Co5 has 7 Co (6 at 2.35 to 2.40 and 1 at 2.76 Å) and 5 Nb (2 at 2.79, 2 at 2.80 and 1 at 2.92 Å) [icosahedron].", "Formation energy: −0.034 eV per atom, from bcc Nb (space group Im-3m) and ferromagnetic fcc Co (space group Fm-3m, lower in r²SCAN than its usual form).", "Cohesive energy: 5.16 eV per atom, from free atoms. The elements' own are Nb 6.40, Co 4.70. These all leave out spin–orbit coupling, which usually lowers a free atom's energy more than a bound one's, and so would probably lower the crystal's cohesive energy by up to about 0.09 eV per atom.", "Magnetism: undecided, since a search that included doubled cells couldn't be completed, and an order in one may lie lower. The results here are for the lowest order that was found without doubling the cell, which is ferromagnetic, with a net moment of 4.96 μB per formula unit (μ₀M = 1.151 T). The moments within atomic spheres, whose radii are about 0.4 of each atom's shortest bond and so grow with it, are Nb1 −0.27, Nb2 0.31, Co1 1.83, Co2 1.77, Co3 1.75, Co4 1.78, Co5 1.74 μB. The opposed moments on Nb are too small to count in the order's name, and over 0.5 μB they would make it ferrimagnetic.", "This is the lowest state found from 30 collinear starts (two more did not converge). On the structure relaxed from parallel spins, rougher runs with fewer k-points give the states these energies in meV per Co, by the share of pairs that are opposed: parallel, 0; none of Co3–Co5 at 2.36 Å, none of Co3–Co4 at 2.36 Å, all of Co2–Co5 at 2.40 Å and none of Co2–Co4 at 2.42 Å, +29; all of Co3–Co5 at 2.36 Å, none of Co3–Co4 at 2.36 Å, none of Co2–Co5 at 2.40 Å and none of Co2–Co4 at 2.42 Å, +30. With each relaxed and with the full k-points, the best other state lies 21 meV per Co higher. The list leaves out further states, from +34 up.", "Band gap (r²SCAN): none, so it is a metal. The density of states at the Fermi level, averaged over about 0.1 eV, is 1.15 per eV per atom. Its spin polarisation is 27%, in favour of the minority spin."]}, "run_times": {"this_calculation": ["The learned potential PET-OMat, first guess at the structure, which DFT may not use (24 atoms): 7 s on 4 vCPUs (Intel Xeon).", "VASP, r²SCAN single point, 2 runs (24 atoms, light settings): 37 min (32 k-points, spin-polarised) and 57 min (98 k-points) on 4 vCPUs.", "VASP, r²SCAN single point, 33 runs (24 atoms, spin-polarised): from 17 min to 5.3 h (both of those: 98 k-points, light settings) on 16 vCPUs, summing to 51 h.", "The learned potential PET-OMat, finite-difference Hessian to precondition DFT's relaxation, 5 runs (24 atoms): 11 to 13 s each on 4 vCPUs (AMD EPYC), summing to 61 s.", "VASP, r²SCAN relaxation (24 atoms, 98 k-points, spin-polarised, 6 steps): 4.7 h on 16 vCPUs (AMD EPYC).", "VASP, r²SCAN relaxation, 2 runs (24 atoms, 98 k-points, spin-polarised, 6 steps): 75 to 76 min each on 32 vCPUs (Intel Xeon).", "VASP, r²SCAN single point, unfinished, 4 runs (spin-polarised): from 6.0 h (48 atoms, 49 k-points, light settings) to 6.0 h (24 atoms, 243 k-points) on 16 vCPUs, summing to 24 h.", "VASP, r²SCAN relaxation, unfinished, 2 runs (24 atoms, 98 k-points, spin-polarised): 6.0 h each on 16 vCPUs (AMD EPYC).", "VASP, r²SCAN relaxation, with its SCF unconverged, 2 runs (24 atoms, 98 k-points, spin-polarised): 4.0 h each on 32 vCPUs (AMD EPYC).", "VASP, check of an input that wasn't run, unfinished: 2 s on 32 vCPUs (AMD EPYC).", "VASP, r²SCAN single point with band energies (24 atoms, 243 k-points, bands at 63 k-points, spin-polarised): 2.1 h on 16 vCPUs (AMD EPYC).", "Together these used 1846 vCPU-hours."]}}